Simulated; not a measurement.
{"formula": "UNpO4", "space_group": "R-3m", "property": "orbital make-up of the electronic states", "method": {"name": "r²SCAN+U (U = 1 eV on uranium and 1 eV on Np), with Löwdin's projections of the states", "program": "dft", "known_error": "We haven't tested it with a U on an f shell, and without a U another choice of orbitals often changes a share by 10 to 60% of itself, and typically moves a centre by 0.1 eV, or by 0.3 for an early metal's d and 0.7 for a metal's p."}, "notes": ["The DFT code projects the states on free atoms' orbitals, made orthogonal by Löwdin's method, and our own script averages over energy, so counts and shares are approximate.", "A shell's centre is the mean energy of the middle 80% of its filled states, over all its element's atoms, and its marks are the means around their 10% and 90% points. Its count includes its share of the bonds, so a formally empty shell has one too.", "What a shell has below the lowest energy that is counted, as in the 2s bands of N, O and F, is left out, so its count can be short.", "Energies are from the valence-band top, and states are counted down to −12 eV. A shell may have gaps between its marks, so its centre is a mean and needn't be a level. Weight in a distant band can pull a mark far out, and the centre too.", "The U lowers the filled states of the shell that it acts on and raises the empty ones, so these figures depend on its size.", "In reality the 5f states of U and Np are much changed by spin–orbit coupling and by correlation, which are left out, so their figures are only a rough guide.", "The shares of the highest filled and the lowest empty state are means over any states that are degenerate with them. Those within 0.3 eV can differ, since a flatter band nearby can outweigh that state.", "The rest of the states lies in shells that aren't named, such as most elements' outer s, or in no orbital, as between the atoms. Most metals' empty p shells aren't projected on, so their neighbours' counts and shares take in part of that weight.", "The d shells of U and Np are wide enough to take in part of the neighbours' states, so their weight in the filled states can be too high.", "The remaining notes are on the crystal's structure and ground state.", "The ground state's moments on uranium and neptunium are the spins alone, without the orbital moments that spin–orbit coupling brings. The real moments on uranium and neptunium, and their order, may be quite different, or they may vanish.", "In our tests on UO₂, CeO₂ and CeF₃, the gap in r²SCAN+U was about 1 to 3 eV too narrow (against the measured gaps in Chen and Kaltsoyannis, J. Phys. Chem. C 126, 11426, 2022; Lukens et al., Chemical Science, 2023; and Itoh et al., Journal of Luminescence, 2009).", "r²SCAN+U can choose the wrong magnetic order, or give one to a crystal that really has none."], "caution": "The crystal's structure or ground state is in some doubt; see the notes after the results.", "structure": {"cell": {"a": 3.848, "c": 19.035}, "sites": [["U", "3a", 0, 0, 0], ["Np", "3b", 0, 0, 0.5], ["O", "6c", 0, 0, 0.1254], ["O", "6c", 0, 0, 0.3752]], "relaxed_in": "r²SCAN+U (U = 1 eV on uranium and 1 eV on Np)", "starting_structure": "a calculated one from the Alexandria database"}, "values": {"filled_shells": {"U 6d": {"electrons_per_atom": 1.4, "centre_eV": -5.16, "lower_mark_eV": -6.1, "upper_mark_eV": -3.5}, "U 5f": {"electrons_per_atom": 2.7, "centre_eV": -1.24, "lower_mark_eV": -4.3, "upper_mark_eV": -0.1}, "Np 6d": {"electrons_per_atom": 1.3, "centre_eV": -5.03, "lower_mark_eV": -6.0, "upper_mark_eV": -3.5}, "Np 5f": {"electrons_per_atom": 3.7, "centre_eV": -1.76, "lower_mark_eV": -4.1, "upper_mark_eV": -1.1}, "O 2p": {"electrons_per_atom": 4.7, "centre_eV": -4.15, "lower_mark_eV": -5.7, "upper_mark_eV": -2.8}}, "shares_within_0.3_eV_of_the_valence_band_top_percent": {"U 5f": 84, "O 2p": 9, "Np 5f": 5, "U 6d": 1, "the rest": 1}, "shares_within_0.3_eV_of_the_conduction_band_bottom_percent": {"Np 5f": 79, "U 5f": 12, "O 2p": 3, "U 6d": 2, "Np 6d": 2, "the rest": 1}, "shares_of_the_highest_filled_state_percent": {"U 5f": 77, "O 2p": 14, "Np 5f": 7, "the rest": 2}, "shares_of_the_lowest_empty_state_percent": {"Np 5f": 93, "U 6d": 4, "O 2p": 2, "the rest": 1}, "other_spins_edge_below_the_valence_band_top_eV": 2.46, "other_spins_edge_above_the_conduction_band_bottom_eV": 0.88, "top_and_bottom_have_opposite_spins": false}, "ground_state": {"method": "r²SCAN+U", "program": "dft", "energy_above_hull_meV_per_atom": 7, "magnetic_order": "ferromagnetic"}, "notes_on_the_results": {"notes": ["The remaining notes are on the crystal's structure and ground state.", "An order of the f orbitals strains the crystal by up to 1.2% and shifts atoms by up to 0.02 Å, which is averaged out in the structure that is given.", "The electrons with a U may settle in several states, and this is the lowest that a search found in this cell. An order of f orbitals can distort a crystal far more here than it really does."]}, "run_times": {"this_property": ["r²SCAN+U single point with density of states (6 atoms, 405 k-points, 2,601-point k-mesh for the density of states, spin-polarised): 53 s on 16 vCPUs (Intel Xeon)."]}}